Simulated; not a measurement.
{"formula": "C7H12O2", "space_group": "P2_1", "property": "refractive index and optical absorption", "method": {"name": "r²SCAN+rVV10 by independent particles, moved to HSE06's gap, without excitons, local fields, phonons or spin–orbit coupling", "program": "dft", "known_error": "In our tests on three crystals of molecules or rare-gas atoms the refractive index was 6 to 9% too high, partly because their relaxed cells are denser than the measured ones."}, "notes": ["The onsets rest on HSE06's gap, which is too narrow in such crystals, and leave out excitons, which lower a real edge and so take back much of that error, or reverse it. In our two tests, that gap lay 0.3 and 0.4 eV above the measured edge of absorption.", "Coordinates of k are in the reciprocal axes of the conventional cell.", "The remaining notes are on the crystal's structure and ground state.", "In a crystal of molecules, the gap in r²SCAN+rVV10 was typically 35 to 45% narrower than by G₀W₀ in our tests."], "values": {"refractive_index_at_long_wavelengths": 1.57, "electronic_permittivity": 2.45, "refractive_index_at_589_nm": 1.58, "refractive_index_at_589_nm_by_polarisation": {"along b": 1.54, "nearly perpendicular to the bc plane": 1.56, "at 4° from c": 1.63}, "birefringence_at_long_wavelengths": 0.09, "birefringence_at_589_nm": 0.095, "abbe_number": 69, "onset_of_direct_absorption_at_1_per_μm_eV": 6.89, "onset_above_band_gap_eV": 0.21, "onset_of_direct_absorption_at_10_per_μm_eV": 7.49, "direct_absorption_at_589_nm_per_μm": 0, "efficiency_of_an_ideal_solar_cell_0.5_μm_thick_by_direct_absorption_percent": 0.0}, "structure": {"cell": {"a": 6.585, "b": 7.347, "c": 7.479, "beta": 110.4}, "sites": [["C", "2a", 0.0175, 0, 0.0352], ["C", "2a", 0.0701, 0.4715, 0.3124], ["C", "2a", 0.0934, 0.1032, 0.6587], ["C", "2a", 0.246, 0.9414, 0.0684], ["C", "2a", 0.2856, 0.4807, 0.4743], ["C", "2a", 0.3279, 0.0673, 0.7832], ["C", "2a", 0.3744, 0.0808, 0.9969], ["H", "2a", 0.0077, 0.3322, 0.2942], ["H", "2a", 0.0443, 0.2417, 0.6799], ["H", "2a", 0.079, 0.0918, 0.5088], ["H", "2a", 0.2453, 0.8099, -0.0006], ["H", "2a", 0.2634, 0.4481, 0.6084], ["H", "2a", 0.3203, 0.9219, 0.2219], ["H", "2a", 0.3525, 0.6182, 0.4855], ["H", "2a", 0.3407, 0.2189, 0.035], ["H", "2a", 0.3732, 0.9304, 0.7518], ["H", "2a", 0.4014, 0.3859, 0.4508], ["H", "2a", 0.434, 0.1612, 0.7439], ["H", "2a", 0.4529, 0.556, 0.9281], ["O", "2a", 0.0469, 0.5378, 0.835], ["O", "2a", 0.1238, 0.5167, 0.1428]], "relaxed_in": "r²SCAN+rVV10", "starting_structure": "a measured one from the Crystallography Open Database"}, "ground_state": {"method": "r²SCAN+rVV10", "program": "dft", "energy_above_hull_meV_per_atom": 109, "magnetic_order": "none"}, "notes_on_the_results": {"notes": ["Every transition is moved up by 1.37 eV, which makes the least direct gap 6.69 eV, as in HSE06. That is also its band gap.", "The transition across r²SCAN+rVV10's least direct gap, at the zone-boundary point k = (0.5, 0, 0), is weak: its Kane energy 2|p|²/m is 0.04 eV, as a mean over polarisations. The first transition at that point whose mean Kane energy is 1 eV or more lies 0.97 eV higher.", "Some polarisation reaches 1 per μm at 6.70 eV, and at 6.91 eV all of them do, a spread of 0.21 eV. The first polarisation lies at 34° from a and the last nearly perpendicular to the ab plane, 46° apart. In between, the strongest absorption falls back to 1.3 per μm, at 6.87 eV.", "Up to 14 eV, the mean ε₂, smoothed by 0.1 eV, has peaks of 1.6 at 7.7 eV, 1.4 at 9.6 eV and 3.5 at 13.7 eV.", "The remaining notes are on the crystal's structure and ground state.", "Its volume ends 7% smaller than in the measured structure from which it began. The calculation leaves out thermal and zero-point expansion."]}, "run_times": {"this_property": ["HSE06 single point with band energies (42 atoms, 20 k-points, bands at 10 k-points): 24 s on 16 vCPUs (AMD EPYC).", "r²SCAN+rVV10 single point with independent-particle optics (42 atoms, 48 k-points, 24-point k-mesh for the optics, 143 bands, k·p interpolation between the k-points): 26 s on 16 vCPUs (AMD EPYC).", "r²SCAN+rVV10 single point with independent-particle optics (42 atoms, 48 k-points, 1 k-point for the optics, 64 empty bands): 22 s on 16 vCPUs (AMD EPYC).", "Together these used 19 vCPU-minutes."]}}